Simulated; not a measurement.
{"formula": "LaMgAl4", "space_group": "P6/mmm", "property": "plasma frequency and Fermi velocity", "method": {"name": "r²SCAN", "program": "The DFT code and BoltzTraP2 26.3.1", "known_error": "In our tests on 28 metals, its plasma frequencies missed the measured ones by 13% in the median and were mostly too high, most of all in the magnets Fe and FeSn, at 1.7 and 2.6 times the measured."}, "notes": ["BoltzTraP2 interpolated the bands from 800 irreducible k-points. The sums over the Fermi surface are at 300 K, without spin–orbit coupling. The plasma frequency is Drude's, unscreened. All electrons are taken to have one mean free path λ, which isn't calculated. Correlations that make electrons heavier are left out."], "structure": {"cell": {"a": 4.601, "c": 6.967}, "sites": [["La", "1a", 0, 0, 0], ["Mg", "1b", 0, 0, 0.5], ["Al", "4h", "1/3", "2/3", 0.2945]], "relaxed_in": "r²SCAN", "starting_structure": "a calculated one from the Open Quantum Materials Database"}, "values": {"plasma_frequency_eV": 4.38, "rms_fermi_velocity_1e5_m_per_s": 6.44, "resistivity_times_mean_free_path_1e-16_ohm_m2": 17.9, "lowest_plasma_frequency_eV": 2.34, "highest_plasma_frequency_eV": 5.1, "resistivity_times_mean_free_path_along_best_axis_1e-16_ohm_m2": 13.5, "resistivity_times_mean_free_path_along_worst_axis_1e-16_ohm_m2": 51.5}, "ground_state": {"method": "r²SCAN", "program": "dft", "energy_above_hull_meV_per_atom": 2, "magnetic_order": "none"}, "notes_on_the_results": {"notes": ["The plasma frequency is 5.10 eV in the ab plane and 2.34 along c, with a root mean square of 4.38. On their own k-mesh, these sums have 0.38 states per eV and atom at the Fermi level.", "The resistivity times λ is 13.5 × 10⁻¹⁶ Ω m² in the ab plane and 51.5 along c, with a harmonic mean of 17.9."]}, "run_times": {"this_property": ["r²SCAN single point with band energies, 7 runs (6 atoms, 486 k-points): from 7 s (bands at 144 k-points) to 21 s (bands at 320 k-points) on 4 vCPUs, summing to 91 s.", "BoltzTraP2, band interpolation and Boltzmann transport, 4 runs (6 atoms, 6 bands): from 8 s (56 irreducible k-points) to 13 s (800 irreducible k-points) on 4 vCPUs (Intel Xeon), summing to 41 s.", "Together these used 8.8 vCPU-minutes."]}}